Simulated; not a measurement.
{"formula": "Y5AlTe4", "space_group": "I4/m", "property": "surface energy and work function", "of": {"face": "(1 1 0)", "termination": "Te, with Y at 0.13 Å and Te at 1.29 Å beneath it as cut"}, "method": {"name": "r²SCAN+rVV10 on a slab", "program": "dft", "known_error": "In our r²SCAN tests, work functions were 0.2 eV too low on average and up to 0.7 (37 faces of 16 crystals), and five elements' mean surface energies within 21% of measurement; compounds' are untested."}, "notes": ["The surface stress is rough: in our test on one face of a metal, it went from 0.8 to 1.9 N/m with the mesh and the thickness.", "The cut breaks 14.3 Y–Te (3.08 to 3.18 Å) bonds per nm², for the two new faces together.", "The slab is bare and stoichiometric. A learned potential (PET-OMat) chose its cut and starting positions, from which r²SCAN+rVV10 relaxed it. A reconstruction may have been missed, and no other thickness was tried.", "The values leave out spin–orbit coupling."], "values": {"surface_energy_J_per_m2": 0.76, "work_function_eV": 3.04, "tensile_surface_stress_averaged_over_directions_N_per_m": 0.7, "outer_atoms_move_out_from_slab_middle_A": {"Te": 0.16}}, "structure": {"cell": {"a": 9.716, "c": 6.112}, "sites": [["Y", "2a", 0, 0, 0], ["Y", "8h", 0.2172, 0.4039, 0], ["Al", "2b", 0, 0, 0.5], ["Te", "8h", 0.0941, 0.696, 0]], "relaxed_in": "r²SCAN+rVV10", "starting_structure": "a calculated one from the Alexandria database", "slab": {"atoms": 20, "thickness_A": 13.7, "surface_cell": {"a": 6.11, "b": 7.52, "gamma": 66.0}}}, "ground_state": {"method": "r²SCAN+rVV10", "program": "dft", "energy_above_hull_meV_per_atom": 13, "magnetic_order": "none"}, "run_times": {"this_property": ["The learned potential PET-OMat, first guess at the structure, which DFT may not use (10 atoms): 9 s on 4 vCPUs (AMD EPYC).", "The learned potential PET-OMat, screening and relaxations of candidate slabs, 3 runs (at most 112 atoms): from 25 s (1 face) to 3.2 min (14 faces) on 16 vCPUs, summing to 5.1 min.", "r²SCAN+rVV10 relaxation in a fixed cell, 4 runs (cell with vacuum): from 24 s (20 atoms, 36 k-points, 4 steps) to 2.1 min (60 atoms, 12 k-points, 5 steps) on 16 vCPUs, summing to 4.7 min.", "r²SCAN+rVV10 single point, 8 runs: from 17 s (20 atoms, 81 k-points, cell with vacuum) to 1.9 min (60 atoms, 27 k-points, cell with vacuum) on 16 vCPUs (AMD EPYC), summing to 6.1 min.", "Together these used 4.3 vCPU-hours.", "These runs were for 4 cuts of its faces together."]}}